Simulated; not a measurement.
{"formula": "C16H15NO", "space_group": "P1", "property": "orbital make-up of the electronic states", "method": {"name": "r²SCAN+rVV10, with Löwdin's projections of the states", "program": "our DFT code", "known_error": "In our tests on 61 crystals, our DFT code and VASP agreed within 0.05 eV on a centre and 1 point on a share nine times in ten, but another choice of orbitals often changes a share by 10 to 60% of itself, and typically moves a centre by 0.1 eV, or by 0.3 for an early metal's d and 0.7 for a metal's p."}, "notes": ["Our DFT code projects the states on free atoms' orbitals, made orthogonal by Löwdin's method, and our own script averages over energy, so counts and shares are approximate.", "A shell's centre is the mean energy of the middle 80% of its filled states, over all its element's atoms, and its marks are the means around their 10% and 90% points. Its count includes its share of the bonds, so a formally empty shell has one too.", "Energies are from the valence-band top, and states are counted down to −12 eV. A shell may have gaps between its marks, so its centre is a mean and needn't be a level. Weight in a distant band can pull a mark far out, and the centre too.", "The shares of the highest filled and the lowest empty state are means over any states that are degenerate with them. Those within 0.3 eV can differ, since a flatter band nearby can outweigh that state.", "The rest of the states lies in shells that aren't named, such as most elements' outer s, or in no orbital, as between the atoms.", "The remaining notes are on the crystal's structure and ground state.", "In a crystal of molecules, the gap in r²SCAN+rVV10 was typically 35 to 45% narrower than by G₀W₀ in our tests."], "caution": "Some of these results are doubtful; see the notes after them.", "values": {"filled_shells": {"C 2p": {"electrons_per_atom": 2.8, "centre_eV": -4.67, "lower_mark_eV": -9.1, "upper_mark_eV": -1.0}, "H 1s": {"electrons_per_atom": 0.7, "centre_eV": -5.4, "lower_mark_eV": -9.6, "upper_mark_eV": -2.9}, "O 2p": {"electrons_per_atom": 4.7, "centre_eV": -2.99, "lower_mark_eV": -6.6, "upper_mark_eV": -0.3}, "N 2p": {"electrons_per_atom": 3.3, "centre_eV": -4.98, "lower_mark_eV": -10.0, "upper_mark_eV": -0.2}}, "shares_within_0.3_eV_of_the_valence_band_top_percent": {"C 2p": 60, "N 2p": 20, "O 2p": 16, "H 1s": 3, "the rest": 2}, "shares_within_0.3_eV_of_the_conduction_band_bottom_percent": {"C 2p": 87, "H 1s": 3, "O 2p": 2, "the rest": 8}, "shares_of_the_highest_filled_state_percent": {"C 2p": 78, "O 2p": 15, "H 1s": 3, "N 2p": 2, "the rest": 1}, "shares_of_the_lowest_empty_state_percent": {"C 2p": 88, "H 1s": 2, "O 2p": 1, "the rest": 9}}, "structure": {"cell": {"a": 4.391, "b": 11.469, "c": 12.099, "alpha": 100.86, "beta": 94.56, "gamma": 97.52}, "sites": [["C", "1a", 0, 0, 0], ["C", "1a", 0.0132, 0.3144, 0.9514], ["C", "1a", 0.0258, 0.4962, 0.8786], ["C", "1a", 0.0645, 0.8063, 0.0394], ["C", "1a", 0.1829, 0.2675, 0.8659], ["C", "1a", 0.1942, 0.4491, 0.7925], ["C", "1a", 0.2223, 0.0548, 0.0893], ["C", "1a", 0.2725, 0.3344, 0.7862], ["C", "1a", 0.2887, 0.8607, 0.1288], ["C", "1a", 0.3067, 0.485, 0.4018], ["C", "1a", 0.3252, 0.3629, 0.3791], ["C", "1a", 0.3668, 0.9847, 0.1533], ["C", "1a", 0.3632, 0.9443, 0.7392], ["C", "1a", 0.3739, 0.8763, 0.62], ["C", "1a", 0.4302, 0.7474, 0.6182], ["C", "1a", 0.4595, 0.7433, 0.4153], ["C", "1a", 0.488, 0.5602, 0.4943], ["C", "1a", 0.5229, 0.3155, 0.4482], ["C", "1a", 0.5958, 0.9359, 0.5517], ["C", "1a", 0.6345, 0.8681, 0.4465], ["C", "1a", 0.6851, 0.5129, 0.5646], ["C", "1a", 0.7004, 0.3908, 0.5411], ["C", "1a", 0.699, 0.4199, 0.1431], ["C", "1a", 0.7608, 0.0509, 0.5875], ["C", "1a", 0.7513, 0.4864, 0.0478], ["C", "1a", 0.8332, 0.9153, 0.3767], ["C", "1a", 0.8883, 0.6178, 0.0932], ["C", "1a", 0.9204, 0.8759, 0.9746], ["C", "1a", 0.9335, 0.4288, 0.9581], ["C", "1a", 0.9601, 0.098, 0.5177], ["C", "1a", 0.9412, 0.6201, 0.892], ["C", "1a", 0.9944, 0.031, 0.4123], ["H", "1a", 0.0907, 0.1872, 0.5458], ["H", "1a", 0.0888, 0.6749, 0.847], ["H", "1a", 0.1511, 0.0671, 0.3582], ["H", "1a", 0.1492, 0.5222, 0.3491], ["H", "1a", 0.143, 0.8665, 0.5732], ["H", "1a", 0.182, 0.3046, 0.3075], ["H", "1a", 0.2502, 0.1794, 0.8632], ["H", "1a", 0.2038, 0.8936, 0.7834], ["H", "1a", 0.2695, 0.5031, 0.7323], ["H", "1a", 0.2847, 0.1517, 0.1089], ["H", "1a", 0.2184, 0.7448, 0.3842], ["H", "1a", 0.2857, 0.0302, 0.7365], ["H", "1a", 0.4107, 0.2991, 0.7208], ["H", "1a", 0.4032, 0.8054, 0.1771], ["H", "1a", 0.5456, 0.0263, 0.2215], ["H", "1a", 0.5418, 0.2207, 0.4302], ["H", "1a", 0.5607, 0.6892, 0.3478], ["H", "1a", 0.5905, 0.9607, 0.7878], ["H", "1a", 0.5244, 0.4913, 1.0043], ["H", "1a", 0.5621, 0.3319, 0.1106], ["H", "1a", 0.5766, 0.4701, 0.2061], ["H", "1a", 0.7364, 0.1041, 0.6696], ["H", "1a", 0.7018, 0.6166, 0.856], ["H", "1a", 0.7438, 0.8333, 0.9058], ["H", "1a", 0.8288, 0.5721, 0.6352], ["H", "1a", 0.8579, 0.3548, 0.5948], ["H", "1a", 0.8669, 0.861, 0.2961], ["H", "1a", 0.9178, 0.4073, 0.1855], ["H", "1a", 0.8837, 0.0537, 0.9503], ["H", "1a", 0.9441, 0.262, 1.0134], ["O", "1a", 0.4272, 0.7035, 0.7034], ["O", "1a", 0.9006, 0.6643, 0.1938], ["N", "1a", 0.4723, 0.6851, 0.5142], ["N", "1a", 0.9819, 0.6794, 0.0126]], "relaxed_in": "r²SCAN+rVV10", "starting_structure": "a measured one from the Crystallography Open Database"}, "ground_state": {"method": "r²SCAN+rVV10", "program": "our DFT code", "energy_above_hull_meV_per_atom": 152, "magnetic_order": "none"}, "notes_on_the_results": {"notes": ["What a shell has below the lowest energy that is counted, as in the 2s bands of N, O and F, is left out, so its count can be short. That limit may run through a band here, so the marks and centres of N 2p may depend on it.", "The remaining notes are on the crystal's structure and ground state.", "Its volume ends 7% smaller and its cell's a ends 6% shorter than in the measured structure from which it began. The calculation leaves out thermal and zero-point expansion."]}, "run_times": {"this_property": ["Our DFT code, r²SCAN+rVV10 single point with density of states (66 atoms, 54 k-points, 325-point k-mesh for the density of states): 4.0 min on 16 vCPUs (AMD EPYC)."]}}